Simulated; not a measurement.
{"formula": "Dy4N2Te3", "space_group": "P2_1/c", "property": "band gap", "method": {"name": "HSE06, without phonons or spin–orbit coupling, but for the values that name the coupling", "program": "our DFT code", "known_error": "In our tests on six semiconductors with 4f electrons in the core, HSE06's gap was narrower than the measured one, mostly an edge of absorption, by 0.35 eV on average and by up to 0.6."}, "notes": ["HSE06's band edges were sought on its k-mesh, at points where the ground state's bands lie at or near their edges, and where its own levels pointed to a narrower gap. So a place that symmetry doesn't fix is usually taken from those bands, and is only rough.", "Real 4f levels can lie within the gap, and absorb light below it.", "Coordinates of k are in the reciprocal axes of the conventional cell.", "The remaining notes are on the crystal's structure and ground state.", "Dy is calculated as trivalent, with its 4f electrons held in the core, so their moment and levels are left out. Its PAW file is pslibrary's, regenerated with an added f projector that was set by agreement with VASP.", "The ground state's values with spin–orbit coupling are our DFT code's without it, plus the changes that VASP finds in r²SCAN, since our DFT code can't add it with our PAW files that hold 4f electrons in the core."], "caution": "The crystal's structure or ground state is in some doubt; see the notes after the results.", "values": {"band_gap_eV": 2.22, "gap_type": "indirect", "valence_top_at": "Γ", "conduction_bottom_at": "near k = (0.4, 0.01, −0.18)", "least_direct_gap_eV": 2.34, "least_direct_gap_at": "near k = (0.29, 0, −0.22)", "band_gap_with_spin_orbit_eV": 2.1, "least_direct_gap_with_spin_orbit_eV": 2.25}, "structure": {"cell": {"a": 7.205, "b": 11.669, "c": 12.939, "beta": 122.19}, "sites": [["Dy", "4e", 0.062, 0.1585, 0.3886], ["Dy", "4e", 0.135, 0.1041, 0.1652], ["Dy", "4e", 0.2258, 0.6398, 0.8606], ["Dy", "4e", 0.2958, 0.0838, 0.8142], ["N", "4e", 0.0189, 0.0116, 0.2697], ["N", "4e", 0.086, 0.2397, 0.7459], ["Te", "4e", 0.2216, 0.6531, 0.6016], ["Te", "4e", 0.3556, 0.5179, 0.1039], ["Te", "4e", 0.4446, 0.1631, 0.0719]], "relaxed_in": "r²SCAN+rVV10", "starting_structure": "a calculated one from the Materials Project"}, "ground_state": {"method": "r²SCAN+rVV10", "program": "our DFT code", "energy_above_hull_meV_per_atom": 3, "band_gap_eV": 1.81, "band_gap_with_spin_orbit_eV": 1.7, "magnetic_order_without_4f_moments": "none"}, "notes_on_the_results": {"notes": ["The gap with spin–orbit coupling is HSE06's, less the 0.12 eV that the coupling takes from the gap in VASP's r²SCAN on this structure. That is only an estimate, and may be too wide, since VASP's band edges weren't searched for. The least direct gap with it is estimated in the same way. The coupling can't be added in our DFT code, since our PAW files with 4f electrons in the core are only scalar-relativistic.", "The remaining notes are on the crystal's structure and ground state.", "The ground state's band edges weren't searched for again with spin–orbit coupling, so its gap with that may be too wide."]}, "run_times": {"this_property": ["Our DFT code, HSE06 single point with band energies (36 atoms, 6 k-points, bands at 8 k-points): 9.8 min on 32 vCPUs (AMD EPYC)."]}}